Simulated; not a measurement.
{"formula": "Li3Mg2US6", "space_group": "C2/m", "property": "Bader charges", "method": {"name": "r²SCAN, with Bader's analysis of the density", "program": "our DFT code", "known_error": "In our tests on over 100 crystals, our DFT code's and VASP's mean charges of an element differed by 0.01 e in the median, and by about 0.3 e at most, in perchlorates, where our DFT code's match a calculation with all the electrons."}, "notes": ["A Bader charge is not an oxidation state: in a salt it's usually smaller, and in an alloy it also counts how the atoms share the space.", "Our own script averages the atoms' charges, and gives any maximum of the density on a bond between two like atoms of a non-metal or metalloid to those atoms.", "The values leave out spin–orbit coupling.", "The remaining notes are on the crystal's structure and ground state.", "A partly filled 5f shell has several states in r²SCAN, and a calculation can end in one that is up to 0.1 eV per atom above the lowest, with another gap and another ranking of the magnetic orders.", "The ground state's moments on uranium are the spins alone, without the orbital moments that spin–orbit coupling brings. The real moments on uranium, and their order, may be quite different, or they may vanish.", "r²SCAN puts the filled 5f levels of uranium too high and the empty ones too low, so the real gap may be much wider than r²SCAN's.", "With spin–orbit coupling a gap in r²SCAN is usually too narrow, so it needn't be nearer the real one than the gap without.", "r²SCAN can choose the wrong magnetic order, or give one to a crystal that really has none."], "structure": {"cell": {"a": 6.458, "b": 11.184, "c": 6.493, "beta": 109.34}, "sites": [["Li", "2a", 0, 0, 0], ["Li", "4g", 0, 0.3348, 0], ["Mg", "4h", 0, 0.1669, 0.5], ["U", "2d", 0, 0.5, 0.5], ["S", "4i", 0.247, 0, 0.7416], ["S", "8j", 0.2474, 0.3333, 0.7436]], "relaxed_in": "r²SCAN", "starting_structure": "a calculated one from the Alexandria database"}, "values": {"mean_charges_e": {"Li": 0.91, "Mg": 1.71, "U": 2.19, "S": -1.39}, "mean_basin_volumes_Å3": {"Li": 3.8, "Mg": 5.7, "U": 17.7, "S": 30.2}}, "ground_state": {"method": "r²SCAN", "program": "our DFT code", "energy_above_hull_meV_per_atom": 0, "magnetic_order": "antiferromagnetic"}, "run_times": {"this_property": ["Our DFT code, r²SCAN single point with Bader charges (24 atoms, 96 k-points, spin-polarised): 42 s on 16 vCPUs (Intel Xeon)."]}}